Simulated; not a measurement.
{"formula": "CaAu2", "space_group": "P6_3/mmc", "property": "Mössbauer parameters", "of": {"nucleus": "197Au"}, "method": {"name": "r²SCAN", "program": "dft", "known_error": "Those of linear gold(I) were 11 to 38% too small, and those of square-planar gold(III) up to 1.9 mm/s off, most of all where the measured one is near zero."}, "notes": ["Spin–orbit coupling is left out, which can move the gradients at and beside Au. In our tests it moved some heavy elements' by next to nothing, and Bi's in Bi₂Se₃ by over half.", "The line was fitted to shifts from −1.47 to +2.45 mm/s, so one outside that range may be further off."], "structure": {"cell": {"a": 4.677, "c": 7.157}, "sites": [["Ca", "2b", 0, 0, 0.25], ["Au", "4f", "1/3", "2/3", 0.027]], "relaxed_in": "r²SCAN", "starting_structure": "a calculated one from the Alexandria database"}, "values": {"sites": {"Au": {"isomer_shift_mm_per_s": null, "quadrupole_splitting_mm_per_s": 2.01, "Vzz_1e21_V_per_m2": 18.9, "asymmetry": 0, "Vzz_axis": "along c"}}}, "ground_state": {"method": "r²SCAN", "program": "dft", "energy_above_hull_meV_per_atom": 14, "magnetic_order": "none"}, "notes_on_the_results": {"notes": ["The parameters are for atoms at rest. Velocities are for the γ ray of 77.3 keV. The splitting has the sign of eQVzz, for the ground level's tabulated quadrupole moment Q of +547 mb (Stone, IAEA, INDC(NDS)-0833, 2021).", "At Au the isomer shift comes out as +4.57 mm/s.", "By Löwdin's projections in the DFT code, Au's d orbitals hold 9.75 electrons, and dxy + dx²−y² − (dxz + dyz)/2 − dz² is −0.03, with z along the axis of Vzz. These counts move charge from anions to cations, so they compare only between sites with like neighbours, and to about 0.03 electron. A positive imbalance makes Vzz more positive, but uneven p orbitals, which aren't counted, often outweigh it.", "The isomer shift is against a source in Pt, from the density at the nucleus by a straight line that is fitted to the measured shifts of 12 sites. It misses those by nearly a fifth of their range, so the shift isn't given as a value.", "The remaining notes are on the crystal's structure and ground state.", "The crystal lies 14 meV per atom above another structure of this formula, a measured one (COD 1510368) in space group Imma."]}, "run_times": {"this_property": ["r²SCAN single point with electric field gradients (6 atoms, 3,600 k-points): 25 s on 4 vCPUs (Intel Xeon).", "r²SCAN single point with electric field gradients on a coarser k-mesh as a check (6 atoms, 1,764 k-points): 20 s on 4 vCPUs (Intel Xeon).", "r²SCAN single point (6 atoms, 847 k-points): 13 s on 4 vCPUs (AMD EPYC).", "Together these used 3.9 vCPU-minutes."]}}